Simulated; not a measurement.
{"formula": "Ca3Cu7Si4", "space_group": "C2/m", "property": "relaxed structure and formation energy", "method": {"name": "r²SCAN", "program": "dft", "known_error": "On alloys and other crystals with few anions or none in our tests, it missed measured formation enthalpies by 0.05 eV per atom and volumes by 1.5% on average. Its competing phases and elements may have used any of our builds. Put on one zero, their energies agreed within 0.13 meV per atom in nine of ten, but about one magnetic run in fifty ended in another state."}, "notes": ["The hull is built from a list of measured and predicted phases of these elements, in the same method. Most of those were relaxed by a learned potential and then loosely by DFT, which in a few left the potential's cell as it was.", "In our tests the cohesive energies of 22 transition metals missed by 0.4 eV per atom on average, and a compound carries its elements' errors in proportion.", "The states at the Fermi level are averaged over about 0.1 eV.", "A label such as Ca1 counts that element's sites, in the structure's order.", "The formation energy is relative to fcc Ca, fcc Cu and diamond Si.", "Our list of phases has no other structure of this formula, so none was compared."], "values": {"formation_energy_eV_per_atom": -0.306, "energy_above_hull_meV_per_atom": 49, "cohesive_energy_eV_per_atom": 4.03, "band_gap_eV": 0.0, "states_at_fermi_level_per_eV_per_atom": 0.29, "unenhanced_sommerfeld_coefficient_mJ_per_K2_per_mol_of_atoms": 0.68, "density_g_per_cm3": 4.89, "volume_Å3_per_atom": 16.44, "magnetic_order": "none", "dimensions_of_bonding": 3, "is_polar": false, "nearest_neighbours_Å": {"Cu–Si": 2.36, "Ca–Cu": 2.93}, "neighbours": {"Ca1": "10 Cu (2 at 2.97, 4 at 3.34 and 4 at 3.63 Å), 6 Si (2 at 3.06 and 4 at 3.30 Å) and 2 Ca at 3.64 Å", "Ca2": "10 Cu at 2.93 to 3.46 Å, 5 Si (2 at 3.00, 2 at 3.08 and 1 at 3.21 Å) and 1 Ca at 3.64 Å [1 more Si at 3.62 Å]", "Cu1": "2 Si at 2.36 Å (180° apart), 6 Cu (2 at 2.66 and 4 at 2.94 Å) and 4 Ca at 3.06 Å", "Cu2": "4 Si (2 at 2.37, 1 at 2.42 and 1 at 2.71 Å), 3 Cu (2 at 2.47 and 1 at 2.66 Å) and 3 Ca (1 at 2.97 and 2 at 3.06 Å)", "Cu3": "3 Si (1 at 2.40 and 2 at 2.43 Å), 3 Cu (1 at 2.44 and 2 at 2.63 Å) and 5 Ca (1 at 2.93, 2 at 3.05 and 2 at 3.63 Å) [1 more Si at 3.49 Å]", "Cu4": "3 Si (2 at 2.38 and 1 at 2.39 Å), 5 Cu (1 at 2.44, 2 at 2.47 and 2 at 2.94 Å) and 4 Ca (1 at 3.08, 1 at 3.21 and 2 at 3.34 Å)", "Si1": "7 Cu at 2.36 to 2.71 Å and 3 Ca (1 at 3.06 and 2 at 3.08 Å) [1 more Ca at 3.62 Å]", "Si2": "4 Cu (2 at 2.37, 1 at 2.39 and 1 at 2.42 Å), 5 Ca (2 at 3.00, 1 at 3.21 and 2 at 3.30 Å) and 2 Si at 3.07 Å"}, "lowest_mixture_of_other_formulas": [{"formula": "CaCu4Si", "space_group": "Cmmm", "share_of_atoms": 0.6, "formation_energy_eV_per_atom": -0.246, "structure_is_from": "our own calculations"}, {"formula": "Ca2CuSi3", "space_group": "Fmmm", "share_of_atoms": 0.257, "formation_energy_eV_per_atom": -0.568, "structure_is_by_analogy": true}, {"formula": "CaCu2Si2", "space_group": "I4/mmm", "share_of_atoms": 0.143, "formation_energy_eV_per_atom": -0.432, "structure_is_from": "the Materials Project"}], "energy_above_that_mixture_meV_per_atom": 49}, "structure": {"cell": {"a": 15.093, "b": 4.026, "c": 9.621, "beta": 128.04}, "sites": [["Ca", "2a", 0, 0, 0], ["Ca", "4i", 0.3064, 0, 0.3056], ["Cu", "2c", 0, 0, 0.5], ["Cu", "4i", 0.1228, 0, 0.8496], ["Cu", "4i", 0.3056, 0, 0.6093], ["Cu", "4i", 0.4981, 0, 0.2753], ["Si", "4i", 0.1043, 0, 0.3919], ["Si", "4i", 0.3214, 0, 0.9868]], "relaxed_in": "r²SCAN", "before_relaxation": {"source": "a calculated one from the Alexandria database", "space_group": "C2/m", "cell": {"a": 15.236, "b": 4.063, "c": 9.439, "beta": 127.58}, "sites": [["Ca", "2a", 0, 0, 0], ["Ca", "4i", 0.3096, 0, 0.3084], ["Cu", "2c", 0, 0, 0.5], ["Cu", "4i", 0.1292, 0, 0.8604], ["Cu", "4i", 0.3088, 0, 0.6301], ["Cu", "4i", 0.4983, 0, 0.2726], ["Si", "4i", 0.1075, 0, 0.3935], ["Si", "4i", 0.3243, 0, 0.9754]]}}, "notes_on_the_results": {"notes": ["DFT reaches this structure both by itself and after a learned potential has taken the relaxation's first steps. No distortion of lower symmetry was looked for, except any that an order of spins or orbitals brings, so the crystal may be unstable against one.", "No lower state came from starting with parallel spins."]}, "run_times": {"relaxation_and_ground_state": ["The learned potential PET-MAD, first guess at the structure, which DFT may not use (14 atoms): 11 s on 4 vCPUs (Intel Xeon).", "r²SCAN single point, 3 runs (14 atoms): from 12 s (40 k-points, spin-polarised) to 15 s (135 k-points, light settings) on 4 vCPUs (AMD EPYC), summing to 40 s.", "r²SCAN single point, 3 runs (14 atoms): from 11 s (135 k-points, spin-polarised, light settings) to 16 s (375 k-points) on 16 vCPUs (AMD EPYC), summing to 38 s.", "r²SCAN relaxation, 2 runs (14 atoms, 6 steps): 8 s (81 k-points) and 19 s (160 k-points) on 16 vCPUs (AMD EPYC).", "r²SCAN single point with band energies (14 atoms, 192 k-points, bands at 309 k-points): 21 s on 16 vCPUs (AMD EPYC).", "Together these used 26 vCPU-minutes."]}}